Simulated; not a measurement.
{"formula": "MoRu7", "space_group": "P-6m2", "property": "Mössbauer parameters", "of": {"nucleus": "99Ru"}, "method": {"name": "r²SCAN", "program": "dft", "known_error": "In our tests its isomer shifts missed 11 measured ones by 0.06 mm/s on average, of a range of 1.9."}, "notes": ["The parameters are for atoms at rest. Velocities are for the γ ray of 89.4 keV. The coupling is eQVzz, for the excited level's tabulated quadrupole moment Q of +231 mb (Stone, IAEA, INDC(NDS)-0833, 2021). A site's number counts its element's sites in the structure's order.", "The isomer shift is against Ru metal, from the density at the nucleus by a straight line that is fitted to the measured shifts of 11 sites. Four of those are complex ions, which we calculated in salts of our own choice. We haven't compared this nucleus's calculated couplings with measured ones.", "Where the asymmetry is near 1, the signs and Vzz's axis say little."], "values": {"sites": {"Ru1": {"isomer_shift_mm_per_s": 0.04, "quadrupole_coupling_mm_per_s": -0.08, "Vzz_1e21_V_per_m2": -1.1, "asymmetry": 0, "Vzz_axis": "along c"}, "Ru2": {"isomer_shift_mm_per_s": 0.05, "quadrupole_coupling_mm_per_s": 0.12, "Vzz_1e21_V_per_m2": 1.58, "asymmetry": 0.19, "Vzz_axis": "at right angles to c"}, "Ru3": {"isomer_shift_mm_per_s": 0.04, "quadrupole_coupling_mm_per_s": 0.24, "Vzz_1e21_V_per_m2": 3.14, "asymmetry": 0.9, "Vzz_axis": "at right angles to c (towards a neighbouring Ru)"}}, "mean_isomer_shift_mm_per_s": 0.04}, "structure": {"cell": {"a": 5.436, "c": 4.293}, "sites": [["Mo", "1a", 0, 0, 0], ["Ru", "1d", "1/3", "2/3", 0.5], ["Ru", "3j", 0.497, 0.503, 0], ["Ru", "3k", 0.8311, 0.1689, 0.5]], "relaxed_in": "r²SCAN", "starting_structure": "an ordered model of a disordered alloy, made by putting other elements into a structure from the Materials Project or the Crystallography Open Database and relaxing it with the learned potential PET-OMat"}, "ground_state": {"method": "r²SCAN", "program": "dft", "energy_above_hull_meV_per_atom": 0, "magnetic_order": "none"}, "notes_on_the_results": {"notes": ["At Ru2, a coarser mesh of k-points changes the quadrupole coupling by 0.01 mm/s.", "At Ru3, a coarser mesh of k-points changes the quadrupole coupling by 0.02 mm/s.", "By Löwdin's projections, Ru1's d orbitals hold 7.17 electrons, and dxy + dx²−y² − (dxz + dyz)/2 − dz² is +0.03, with z along the axis of Vzz; Ru2's d orbitals hold 7.20 electrons, and dxy + dx²−y² − (dxz + dyz)/2 − dz² is +0.02, with z along the axis of Vzz; Ru3's d orbitals hold 7.20 electrons, and dxy + dx²−y² − (dxz + dyz)/2 − dz² is +0.08, with z along the axis of Vzz. These counts move charge from anions to cations, so they compare only between sites with like neighbours, and to about 0.03 electron. A positive imbalance makes Vzz more positive, but uneven p orbitals, which aren't counted, often outweigh it."]}, "run_times": {"this_property": ["r²SCAN single point with electric field gradients (8 atoms, 4,275 k-points): 16 s on 16 vCPUs (AMD EPYC).", "r²SCAN single point with electric field gradients (8 atoms, 2,160 k-points): 39 s on 4 vCPUs (AMD EPYC).", "r²SCAN single point (8 atoms, 972 k-points): 17 s on 4 vCPUs (AMD EPYC).", "Together these used 8.0 vCPU-minutes."]}}